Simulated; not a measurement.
{"formula": "Sb2AsS2", "space_group": "C2/m", "property": "core-level binding energy in X-ray photoemission", "of": {"line": "Sb 3d5/2"}, "method": {"name": "HSE06 without the valence electrons' spin–orbit coupling, with a core electron taken out of one atom in a supercell of 50 atoms, and the valence electrons relaxed (ΔSCF)", "program": "dft", "known_error": "In our tests without moments, this calculation in HSE06 put 15 measured lines of elements past Ti too low by 0.4 to 2.8 eV, so only differences between one element's crystals should be set against measurements."}, "notes": ["The hole leaves the supercell charged. The DFT code adds 0.13 eV for its periodic images, with the electrons' permittivity of 12.5 to 16.1 that it gives in r²SCAN.", "Counted from the valence band's top, an energy tells as much of that top as of the atom's charge, and a spectrum that is counted from the Fermi level would lie higher.", "If the valence band's top is mainly of the p states of Sb, spin–orbit coupling would raise it, and the energy with it, by tenths of an eV.", "The sites of Sb are numbered as the structure lists them, and a value without a site is the mean over its atoms.", "The energies are the calculation's own, with no measured line to set their scale. In the supercell, the DFT code's search for a lower state of the electrons was off. Satellites, vibrations and surfaces are left out."], "caution": "The crystal's structure or ground state is in some doubt; see the notes after the results.", "structure": {"cell": {"a": 10.886, "b": 3.95, "c": 12.748, "beta": 116.45}, "sites": [["Sb", "4i", 0.0499, 0, 0.3301], ["Sb", "4i", 0.1909, 0, 0.1011], ["As", "4i", 0.3949, 0, 0.5117], ["S", "4i", 0.2037, 0, 0.737], ["S", "4i", 0.3996, 0, 0.0748]], "relaxed_in": "r²SCAN+rVV10", "starting_structure": "a measured one from the Crystallography Open Database"}, "values": {"binding_energy_from_the_valence_band_top_eV": 526.15, "binding_energy_from_the_valence_band_top_by_site_eV": {"Sb1": 525.74, "Sb2": 526.55}, "counted_from": "the valence band's top"}, "ground_state": {"method": "r²SCAN+rVV10", "program": "dft", "energy_above_hull_meV_per_atom": 0, "magnetic_order": "none"}, "notes_on_the_results": {"notes": ["The same calculation in plain r²SCAN gives a mean of 528.77 eV. Part of that difference is the core's own, and alike in all of the element's crystals.", "The remaining notes are on the crystal's structure and ground state.", "In r²SCAN+rVV10, a gap as narrow as this crystal's is often half the real one, or less."]}, "run_times": {"this_property": ["HSE06 single point (10 atoms, 40 k-points): 15 s on 16 vCPUs (AMD EPYC).", "r²SCAN DFPT permittivity and Born charges with their ground state (10 atoms, 144 k-points, 144-point k-mesh for the density and further k-points of its own for the field's response): 79 s on 16 vCPUs (AMD EPYC).", "pydefect, image-charge correction: 2 s on 4 vCPUs (Intel Xeon).", "HSE06 ΔSCF core-level binding energy from a ground state and a spin-polarised core-hole run, 2 runs (50 atoms, 8 k-points): 36 to 44 min each on 32 vCPUs (Intel Xeon).", "r²SCAN+rVV10 single point (10 atoms, 40 k-points): 8 s on 4 vCPUs (AMD EPYC).", "r²SCAN single point (10 atoms, 40 k-points): 6 s on 4 vCPUs (AMD EPYC).", "r²SCAN ΔSCF core-level binding energy from a ground state and a spin-polarised core-hole run, 2 runs (50 atoms, 8 k-points): 75 to 77 s each on 16 vCPUs (AMD EPYC).", "Together these used 44 vCPU-hours."]}}